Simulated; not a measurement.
{"material": "amorphous In₄₉Zn₂₆Sn₂₅ oxide", "nominal_atomic_percent": {"In": 19.64, "O": 59.92, "Sn": 10.02, "Zn": 10.42}, "how_its_cells_were_made": "The learned potential PET-MAD-S 1.6 cooled 6 melts of about 102 atoms (starting temperature 3400 to 4300 K) at 75 to 96 K/ps, with its pressure corrected to DFT's, to 45% of their starting temperature, and then to 300 K in a few ps. VASP, in r²SCAN+rVV10 without spin, then relaxed each glass's atoms and volume at 0 K. Springs kept the hot anions from pairing. So fast a quench leaves more disorder than a real glass has, and the composition may really crystallise or unmix.", "cell": "Number 5 of 6. One cell's values scatter about the glass's.", "atoms_in_the_cell": {"In": 20, "O": 61, "Sn": 10, "Zn": 11}, "structure": {"method": "A learned potential's quench, last relaxed in r²SCAN+rVV10 by our DFT code.", "cubic_cell_side_angstrom": 10.938, "positions_angstrom": {"In": [[2.82, 3.35, 1.43], [0.01, 3.73, 2.81], [10.65, 6.05, 0.63], [5.01, 2.9, 9.54], [6.33, 9.66, 1.07], [6.54, 6.5, 8.88], [6.2, 4.14, 3.23], [0.03, 0.6, 0.64], [2.53, 2.44, 7.32], [0.36, 3.02, 9.93], [9.35, 5.48, 8.71], [8.33, 1.03, 3.54], [3.36, 10.48, 2.06], [0.38, 0.24, 4.54], [8.18, 3.65, 0.55], [2.41, 6.86, 1.97], [3.57, 1.98, 4.24], [10.04, 3.3, 5.95], [8.06, 8.92, 4.54], [1.58, 8.89, 7.16]], "O": [[1.39, 5.04, 1.54], [10.65, 9.51, 7.83], [5.18, 4.11, 7.81], [2.57, 4.54, 6.42], [3.37, 6.55, 8.12], [4.39, 9.79, 10.85], [3.68, 1.43, 8.77], [4.61, 2.87, 2.7], [8.03, 3.95, 6.28], [2.58, 7.33, 10.87], [5.4, 8.59, 8.4], [9.22, 10.68, 5.01], [0.76, 2.53, 1.08], [2.41, 0.33, 3.79], [0.96, 1.04, 9.53], [8.44, 7.41, 8.75], [7.37, 9.4, 6.62], [0.3, 6.51, 9.44], [7.52, 4.76, 9.43], [5.38, 0.01, 2.39], [7.44, 10.2, 10.29], [9.06, 7.18, 5.94], [0.54, 7.81, 1.52], [2.03, 3.78, 8.95], [4.07, 4.1, 10.9], [3.56, 8.5, 2.85], [8.92, 7.48, 0.75], [5.4, 6.98, 10.45], [0.8, 9.1, 5.11], [1.68, 6.76, 4.01], [9.53, 7.81, 3.51], [9.01, 1.05, 7.96], [9.3, 1.81, 10.73], [4.23, 5.79, 2.5], [2.39, 9.4, 9.04], [10.71, 4.31, 7.67], [6.74, 4.92, 1.36], [4.19, 6.98, 5.21], [3.54, 1.41, 0.72], [6.43, 1.75, 8.19], [5.98, 8.82, 4.54], [10.23, 9.66, 10.88], [5.38, 4.21, 5.18], [7.47, 2.54, 2.44], [6.56, 2.18, 10.8], [4.21, 1.96, 6.14], [3.47, 9.34, 6.23], [0.74, 1.58, 6.45], [6.94, 6.09, 3.88], [6.37, 7.8, 1.9], [10.61, 10.76, 2.55], [1.8, 10.3, 0.65], [10.13, 2.19, 4.12], [9.92, 4.41, 10.44], [6.18, 6.58, 6.81], [10.79, 4.94, 4.73], [0.92, 6.93, 6.73], [8.07, 9.99, 2.49], [9.4, 4.88, 2.01], [7.0, 1.45, 5.25], [2.06, 3.33, 3.57]], "Sn": [[4.41, 5.48, 6.55], [7.79, 1.08, 9.55], [1.53, 5.56, 8.1], [3.94, 8.1, 9.68], [5.37, 8.62, 6.45], [2.92, 0.21, 10.1], [10.83, 7.05, 4.93], [9.84, 8.98, 1.89], [6.2, 2.82, 6.47], [5.23, 7.29, 3.43]], "Zn": [[7.97, 0.32, 6.51], [5.05, 5.56, 0.69], [1.95, 4.95, 4.61], [1.07, 8.62, 10.6], [8.72, 8.72, 10.1], [5.66, 1.69, 1.52], [9.07, 8.59, 7.33], [7.67, 5.77, 5.67], [10.83, 0.45, 7.97], [2.68, 8.55, 4.6], [7.88, 6.42, 2.06]]}}, "density": {"method": "The volume that VASP's r²SCAN+rVV10 gave after the learned potential's quench.", "known_error": "It was 4% from the measured density (root mean square) in 45 oxide glasses and dense films.", "g_per_cm3": 6.57}, "thermal_conductivity": {"method": "Calculated by the harmonic theory of Allen and Feldman, in r²SCAN+rVV10 without spin, by our plane-wave PAW DFT code. That relaxed the cell's atoms again at its volume, to 0.003 eV/Å, and found its force constants by perturbation theory, at 500 eV and Γ. They were interpolated to 4×4×4 wavevectors, with the long-ranged forces of the Born charges. A mode's diffusivity sums its couplings to the others by the heat flux, and we gave that sum's delta function a Gaussian's standard deviation of 0.99 meV, which is four spacings of the lower half of the modes. The modes have Bose–Einstein statistics, and the structure is frozen at every temperature. Anharmonicity, the long free paths of sound waves, any electrons' heat and a film's interfaces are left out.", "known_error": "It usually reads low, and it failed its check on films. For about 55 bulk oxide glasses at room temperature, it gave a median 0.8 of the measured value, and 0.65 to 1.1 for eight in ten. About a quarter of those were measured as diffusivities, which we multiplied by our own heat capacities. For 19 oxide and nitride films the median was 0.8 too, but that range was 0.5 to 1.6, and it predicted the changes between one laboratory's films no better than assuming none. In–Zn and In–Ga–Zn oxides read 0.45 to 0.75, and no oxide of Hf or Zr could be checked. Other temperatures are nearly unchecked, and the cold values can be much lower still, as Si₃N₄'s was at 100 K.", "at_300_k_w_per_m_k": 0.759, "along_x_y_and_z_at_300_k_w_per_m_k": [0.807, 0.707, 0.763], "by_temperature_w_per_m_k": {"100 K": 0.42, "150 K": 0.554, "200 K": 0.649, "250 K": 0.714, "300 K": 0.759, "400 K": 0.813, "500 K": 0.842, "600 K": 0.86}}, "dielectric_response": {"method": "Perturbation theory in r²SCAN+rVV10 by our DFT code, on a shifted 2×2×2 mesh, with the ions' part from the harmonic modes at Γ. One soft mode can dominate that part in a cell.", "known_error": "These weren't themselves checked against measurements. In 356 oxide cells both constants were a median 2% above those of a method in VASP, whose static constant erred by about 25% against measured oxides. That one was 1.6 to 1.8 times too high for five of nine films with much La or Zr, and only 0.4 to 0.6 of the four highest measured constants, those of Nb₂O₅, SrTa₂O₆, LaLuO₃ and a bismuth borate.", "electronic_dielectric_constant": 4.43, "static_dielectric_constant": 14.3, "mean_born_charges_e": {"In": 3.27, "O": -2.12, "Sn": 4.0, "Zn": 2.15}}, "run_times": ["r²SCAN+rVV10 relaxation, perturbation theory with a field and Allen–Feldman sums in our DFT code (102 atoms): 927 s on 16 vCPUs (AMD EPYC)."]}